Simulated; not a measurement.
{"formula": "As2O5", "space_group": "P4_12_12", "property": "Seebeck coefficient against doping and temperature", "of": {"carriers": "holes"}, "method": {"name": "Boltzmann equation at a constant relaxation time, on HSE06's bands with spin–orbit coupling, as our own script fitted them to its levels and r²SCAN's", "program": "The DFT code and BoltzTraP2 26.3.1", "known_error": "In our only tests with gaps over 1 eV in r²SCAN, on three oxides and TiCoSb, whose gaps reach 2.2 eV, it fell short of all 14 measured coefficients, typically by a third. Our checks add no k-points between the lines that a note describes, so a value can occasionally be off by several times what they show, above all where many bands cross near an edge, as in a supercell."}, "notes": ["Each mass is that of one parabolic band with as many holes and the same conductivity or Seebeck coefficient.", "The values without an axis are for grains of all orientations side by side.", "While one sign of carrier conducts, the coefficient depends on how the relaxation time changes with energy, and not on its length. The second set of values has scattering in proportion to the density of states, which in doped crystals missed measurements by more, nearly always falling short, and sometimes had the wrong sign.", "Doping only moves the Fermi level in the static crystal's bands, which is crude at 10²¹ per cm³. Phonon drag and polarons are left out, and whether the crystal can be so doped or so heated isn't calculated.", "The remaining notes are on the crystal's structure and ground state.", "A measured crystal that otherwise matches it is reported with a distortion to a lower symmetry, which the calculated one lacks.", "The gap in r²SCAN is typically 20 to 30% too narrow, by our tests."], "caution": "Some of these results are doubtful; see the notes after them.", "structure": {"cell": {"a": 8.609, "c": 4.634}, "sites": [["As", "4a", 0.0978, 0.0978, 0], ["As", "4a", 0.7159, 0.7159, 0], ["O", "4a", 0.4444, 0.4444, 0], ["O", "8b", 0.0244, 0.7552, 0.6742], ["O", "8b", 0.1554, 0.264, 0.7692]], "relaxed_in": "r²SCAN", "starting_structure": "a measured one from the Crystallography Open Database"}, "values": {"net_doping_per_cm3": [1e+18, 1e+19, 1e+20, 1e+21], "seebeck_coefficient_microvolt_per_K": {"300 K": [683, 485, 290, 120], "600 K": [766, 568, 370, 179], "900 K": [800, 601, 403, 206]}, "seebeck_coefficient_with_scattering_by_density_of_states_microvolt_per_K": {"300 K": [619, 421, 228, 72], "600 K": [729, 531, 335, 161], "900 K": [788, 590, 393, 206]}, "seebeck_coefficient_by_axis_microvolt_per_K": {"a": {"300 K": [662, 464, 268, 87], "600 K": [722, 523, 325, 125], "900 K": [746, 548, 349, 145]}, "c": {"300 K": [704, 506, 312, 145], "600 K": [795, 597, 399, 206], "900 K": [824, 626, 427, 228]}}, "conductivity_over_relaxation_time_1e18_per_ohm_m_s": {"300 K": [0.0055, 0.055, 0.54, 4.5], "600 K": [0.0041, 0.041, 0.41, 3.7], "900 K": [0.0035, 0.035, 0.35, 3.2]}, "conductivity_over_relaxation_time_by_axis_1e18_per_ohm_m_s": {"a": {"300 K": [0.0042, 0.042, 0.4, 2.9], "600 K": [0.0024, 0.024, 0.24, 1.9], "900 K": [0.0016, 0.016, 0.16, 1.3]}, "c": {"300 K": [0.008, 0.08, 0.8, 7.6], "600 K": [0.0075, 0.075, 0.75, 7.4], "900 K": [0.0072, 0.072, 0.72, 7.1]}}, "fermi_level_below_the_valence_band_top_eV": {"300 K": [-0.14, -0.08, -0.02, 0.06], "600 K": [-0.35, -0.23, -0.11, 0.03], "900 K": [-0.57, -0.39, -0.21, -0.01]}, "conductivity_mass_in_electron_masses": {"300 K": [5.1, 5.2, 5.3, 6.3], "600 K": [6.8, 6.8, 6.9, 7.6], "900 K": [8.1, 8.1, 8.2, 8.7]}, "seebeck_mass_in_electron_masses": {"300 K": [4.3, 4.3, 4.4, 4.5], "600 K": [4.1, 4.1, 4.1, 4.0], "900 K": [3.6, 3.6, 3.6, 3.4]}, "highest_power_factor_over_relaxation_time_1e10_W_per_m_K2_s": {"300 K": 6.8, "600 K": 12, "900 K": 14}, "doping_at_that_power_factor_per_cm3": {"300 K": 6e+20, "600 K": 1e+21, "900 K": 1e+21}, "seebeck_coefficient_at_that_power_factor_microvolt_per_K": {"300 K": 153, "600 K": 179, "900 K": 206}, "gap_of_these_bands_eV": 3.69}, "ground_state": {"method": "r²SCAN", "program": "dft", "energy_above_hull_meV_per_atom": 0, "magnetic_order": "none"}, "notes_on_the_results": {"notes": ["The holes are so heavy that they may hop rather than move in bands, which the calculation assumes.", "The bands are r²SCAN's, corrected by a fit to HSE06's own levels at 36 k-points. Near the edges the fit misses a point that is left out of it by about 1 meV, on average.", "The bands have a gap of 3.69 eV, against a gap of 2.44 eV in r²SCAN with spin–orbit coupling.", "Within 0.3 eV of their top, the valence bands have maxima at Γ (one valley) and at M (one valley, 0.10 eV lower). Valleys with a barrier of under 15 meV between them count as one. Where two bands cross, the interpolation can make the crossing look like a valley.", "The sums count the calculated bands' states within 1.2 eV of the band edges, with BoltzTraP2's limit on the Fermi function's argument (fd._FD_XMAX) set to 60. For the second set, our script finds the mean squared velocity at each energy in bins of 0.005 meV, on up to eight randomly shifted k-meshes.", "BoltzTraP2 interpolated the bands from 197 k-points that symmetry leaves distinct, and misses further points near the edges by about 1 meV. The crystal's lattice planes lie up to 8.6 Å apart, so each k-point near a band edge was put on a line of 12 across the zone, at right angles to those planes. As a check, the sums were repeated with lines of half as many, with other random shifts. That changes the given tables of Seebeck coefficients and conductivities by 2% or less, with a coefficient's size taken as at least 86 μV/K and at most 500.", "The highest power factor is sought among the dopings of 10¹⁷ to 10²¹ per cm³ that give the coefficient the carriers' own sign, and leave the Fermi level within 0.5 eV of the gap. At 600 and 900 K it is still rising at one of those limits."]}, "run_times": {"this_property": ["r²SCAN+SOC single point with band energies, 4 runs (28 atoms, 24 k-points): from 38 s (bands at 6 k-points) to 74 s (bands at 40 k-points) on 16 vCPUs (Intel Xeon), summing to 3.6 min.", "Gaussian-process model of a hybrid's correction to the bands, 3 runs: 1 s each on 4 vCPUs (AMD EPYC), summing to 3 s.", "HSE06+SOC single point with band energies, 5 runs (28 atoms, 12 k-points, bands at 6 k-points, light settings): 3.5 to 5.8 min each on 32 vCPUs (Intel Xeon), summing to 24 min.", "r²SCAN+SOC single point with band energies, 3 runs (28 atoms, 24 k-points, bands at 49 k-points): 2.5 to 3.8 min each on 16 vCPUs (Intel Xeon), summing to 9.1 min.", "BoltzTraP2, band interpolation and Boltzmann transport, 2 runs (28 atoms, 28 bands): 19 s (136 irreducible k-points) and 27 s (197 irreducible k-points) on 4 vCPUs (AMD EPYC).", "BoltzTraP2, band interpolation and search for valleys (28 atoms, 28 bands, 56 irreducible k-points): 3 s on 4 vCPUs (AMD EPYC).", "Together these used 16 vCPU-hours."]}}